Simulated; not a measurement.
{"formula": "MnGeI4", "space_group": "C2/m", "property": "magnetocrystalline anisotropy and orbital moments", "method": {"name": "r²SCAN with spin–orbit coupling, in the projected form, by second variation", "program": "dft", "known_error": "On insulators with first-row d³ or high-spin d⁵ ions in our tests, it missed the measured anisotropy by up to 0.35 meV per magnetic atom. On eight of those in the DFT code, second variation missed by up to 0.13 meV, which was half of that crystal's measured value, and gave the wrong sign for one with a tiny anisotropy. r²SCAN has no unique form for spins that can tilt. On 60 random magnets with small cells, in the DFT code but with older PAW data and coarser k-meshes, the spin–orbit part in its multicollinear form, which we trust less, differed from the projected form's by a median of 21%, and had the other sign for 6. In the projected form, second variation came within 10% of self-consistent runs for 56 of the 58 of those that had both."}, "notes": ["These values belong to the calculated collinear order, which may well not be the real one, and another order would have others.", "The anisotropy is for 0 K, and includes the dipolar energy. We haven't tested the orbital moments against measurements.", "An element's sites are numbered as they come in the structure.", "The remaining notes are on the crystal's structure and ground state.", "In our tests on five chlorides and bromides, the gap in r²SCAN with a U was up to 1.5 eV too narrow.", "r²SCAN+U+rVV10 can choose the wrong magnetic order, or give one to a crystal that really has none."], "caution": "Some of these results are doubtful; see the notes after them.", "values": {"anisotropy_constant_MJ_per_m3": 0.016, "anisotropy_energy_meV_per_magnetic_atom": 0.021, "easy_axis": "b", "hard_axis": "[0.07 0 1]", "direction_is_clear_of_the_known_error": false, "orbital_moments_μB": {"spins along b": {"Mn": 0.03, "I2": 0.003}, "spins along [1 0 0.72]": {"Mn": 0.027, "I2": 0.002}}}, "structure": {"cell": {"a": 15.511, "b": 4.181, "c": 7.278, "beta": 117.81}, "sites": [["Mn", "2a", 0, 0, 0], ["Ge", "2d", 0, 0.5, 0.5], ["I", "4i", 0.1251, 0, 0.799], ["I", "4i", 0.3773, 0, 0.7173]], "relaxed_in": "r²SCAN+U+rVV10 (U = 1.7 eV on Mn)", "starting_structure": "a calculated one from the Alexandria database"}, "ground_state": {"method": "r²SCAN+U+rVV10", "program": "dft", "energy_above_hull_meV_per_atom": 1, "magnetic_order": "antiferromagnetic"}, "notes_on_the_results": {"notes": ["In the calculated order, spins are parallel out to 4.18 Å, and opposed in all of the Mn–Mn pairs at 7.28 Å and in none at 8.03 Å. The real crystal's pattern can be another.", "Spin–orbit coupling is added to the collinear state by second variation. In r²SCAN the spin moments within atomic spheres are Mn ±4.57, I2 ±0.05 μB. This calculation leaves out the U, so its moments and gap differ from the ground state's. Without spin–orbit coupling, and on a rough k-mesh, the gap is about 2.3 eV.", "The easiest direction comes out as b. Spins along [1 0 0.72] cost 0.0212 meV per magnetic atom more, and along [0.07 0 1], the hardest, 0.0948. The barrier between the first two is K = 0.0163 MJ/m³, to within about 0.0005 from the k-points and their smearing. K is less than semilocal functionals usually miss by in an insulator, so which direction is easier isn't settled.", "In meV per magnetic atom, the energy along [1 0 0.72] less that along b is made of −0.027 from spin–orbit coupling in second variation and +0.048 from the dipolar fields between the atoms (without a sample's shape). Half the change in each element's spin–orbit energy is Mn +0.028, Ge −0.005, I −0.041. That splits what two elements cause together equally between them, and would add up to the first part if second order were exact. Here the shares add up to −0.018, which is far from it, so they are at best a rough guide to which element causes the anisotropy.", "Orbital moments are means over a site's atoms, projected on orthogonalised (Löwdin) atomic orbitals, in second variation, and positive where parallel to the atom's spin.", "The dipolar part is summed over the spin density of the run without spin–orbit coupling. It leaves out each atom's field on itself, taking an atom to be all the points that lie nearest to it.", "In its projected form, r²SCAN sees the spin density only along the direction that is being tested, so a tilt of the spins away from that direction has no exchange field.", "The finest k-mesh has 288 points, with a smearing of 0.05 eV. The directions are compared by their free energies at that smearing. The PAW data and the cutoff, of 528 eV, are the defaults of the DFT code."]}, "run_times": {"this_property": ["r²SCAN single point (12 atoms, 36 k-points, spin-polarised): 14 s on 4 vCPUs (Intel Xeon).", "NumPy and SciPy, dipolar sum over the spin density: 6 s on 4 vCPUs (Intel Xeon).", "r²SCAN single point with force-theorem magnetic anisotropy, continued from the converged state, 2 runs (12 atoms, 36 k-points, spin-polarised): 79 s and 3.6 min (288-point k-mesh for the non-self-consistent bands) on 4 vCPUs (Intel Xeon).", "Together these used 21 vCPU-minutes."]}}